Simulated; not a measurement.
{"formula": "YSc4O", "space_group": "Cmcm", "property": "surface energy and work function", "of": {"face": "(0 1 0)", "termination": "Y, with Sc at 0.16 Å beneath it as cut"}, "method": {"name": "r²SCAN on a slab", "program": "dft", "known_error": "In our r²SCAN tests, work functions were 0.2 eV too low on average and up to 0.7 (37 faces of 16 crystals), and five elements' mean surface energies within 21% of measurement; compounds' are untested."}, "notes": ["The surface stress is rough: in our test on one face of a metal, it went from 0.8 to 1.9 N/m with the mesh and the thickness.", "The cut breaks 24.8 Y–Sc (2.93 to 3.45 Å) and 12.4 Sc–Sc (3.60 Å) bonds per nm², for the two new faces together.", "The slab is bare and stoichiometric. A learned potential (PET-OMat) chose its cut and starting positions, from which r²SCAN relaxed it. A reconstruction may have been missed, and no other thickness was tried."], "caution": "Some of these results are doubtful; see the notes after them.", "values": {"surface_energy_J_per_m2": 1.39, "work_function_eV": 3.07, "tensile_surface_stress_averaged_over_directions_N_per_m": 2.0, "outer_atoms_move_out_from_slab_middle_A": {"Y": 0.09}}, "structure": {"cell": {"a": 5.043, "b": 15.611, "c": 6.402}, "sites": [["Y", "4c", 0, 0.2071, 0.25], ["Sc", "4c", 0, 0.803, 0.25], ["Sc", "4c", 0, 0.9956, 0.25], ["Sc", "8f", 0, 0.4032, 0.003], ["O", "4c", 0, 0.5017, 0.25]], "relaxed_in": "r²SCAN", "starting_structure": "a calculated one from the Alexandria database", "slab": {"atoms": 24, "thickness_A": 15.6, "surface_cell": {"a": 5.04, "b": 6.4, "gamma": 90.0}}}, "ground_state": {"method": "r²SCAN", "program": "dft", "energy_above_hull_meV_per_atom": 134, "magnetic_order": "none"}, "notes_on_the_results": {"notes": ["Those differ slightly, which adds to the error of any difference between the runs, and can by itself fail a check."]}, "run_times": {"this_property": ["The learned potential PET-OMat, first guess at the structure, which DFT may not use (12 atoms): 7 s on 4 vCPUs (AMD EPYC).", "The learned potential PET-OMat, screening and relaxations of candidate slabs, 3 runs (at most 112 atoms): from 79 s (1 face) to 7.4 min (13 faces) on 16 vCPUs (AMD EPYC), summing to 11 min.", "r²SCAN relaxation in a fixed cell, 3 runs (cell with vacuum): from 57 s (24 atoms, 48 k-points, 5 steps) to 3.9 min (36 atoms, 32 k-points, 7 steps) on 16 vCPUs, summing to 5.9 min.", "r²SCAN relaxation in a fixed cell (36 atoms, 32 k-points, cell with vacuum, 6 steps): 6 s on one H100 GPU.", "r²SCAN single point, 3 runs: from 3.0 min (12 atoms, 924 k-points) to 4.0 min (60 atoms, 36 k-points, cell with vacuum) on 4 vCPUs, summing to 11 min.", "r²SCAN single point, 3 runs: from 42 s (12 atoms, 891 k-points) to 2.1 min (36 atoms, 66 k-points, cell with vacuum) on 16 vCPUs (Intel Xeon), summing to 3.6 min.", "r²SCAN single point (12 atoms, 936 k-points): 5.6 min on 4 vCPUs (AMD EPYC 9R45).", "Together these used 6.7 vCPU-hours and 6 s of an H100.", "These runs were for 4 cuts of its faces together."]}}